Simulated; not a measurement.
{"material": "amorphous Fe₆₇Nb₂₀B₁₃", "nominal_atomic_percent": {"B": 13.0, "Fe": 67.0, "Nb": 20.0}, "how_its_cells_were_made": "The learned potential PET-OMat-S 1.0 cooled 4 melts of about 100 atoms (starting temperature 3000 to 3200 K) at 82 to 87 K/ps, with its pressure corrected to DFT's, to 45% of their starting temperature, and then to 300 K in a few ps. VASP, in r²SCAN at one k-point, with collinear spin from a ferromagnetic start, then relaxed each glass's atoms and volume at 0 K. So fast a quench leaves more disorder than a real glass has, and the composition may really crystallise or unmix.", "cell": "Number 2 of 4. One cell's values scatter about the glass's.", "atoms_in_the_cell": {"B": 13, "Fe": 69, "Nb": 21}, "structure": {"method": "A learned potential's quench, relaxed in r²SCAN by VASP.", "cubic_cell_side_angstrom": 10.836, "positions_angstrom": {"B": [[1.11, 10.26, 0.33], [9.59, 7.68, 6.5], [7.71, 2.82, 4.99], [9.18, 0.25, 1.96], [4.33, 0.28, 10.58], [4.84, 3.62, 10.08], [2.28, 6.97, 7.87], [10.17, 5.46, 1.54], [3.82, 10.61, 4.25], [8.02, 2.15, 8.16], [1.72, 8.54, 2.99], [6.07, 2.41, 4.59], [9.28, 4.63, 9.69]], "Fe": [[4.23, 10.52, 8.37], [7.37, 0.09, 7.81], [7.15, 3.33, 2.99], [0.29, 7.36, 7.85], [8.38, 2.45, 10.34], [5.0, 9.56, 1.05], [7.31, 7.16, 3.85], [0.12, 3.65, 6.68], [5.42, 6.12, 7.11], [3.76, 4.83, 5.75], [2.98, 9.4, 10.27], [8.93, 2.45, 1.85], [5.91, 5.54, 10.73], [2.82, 1.58, 3.75], [10.39, 0.79, 0.32], [10.83, 9.61, 2.64], [2.23, 3.35, 2.03], [0.23, 4.29, 2.94], [6.34, 5.66, 2.22], [5.92, 9.6, 9.74], [4.84, 3.43, 7.68], [1.49, 5.56, 0.96], [7.68, 6.73, 6.51], [1.07, 8.3, 0.95], [0.38, 6.84, 2.78], [6.12, 8.95, 7.45], [1.55, 5.56, 6.54], [3.01, 0.9, 6.78], [8.5, 3.97, 6.5], [8.77, 5.19, 3.12], [10.52, 9.7, 6.82], [5.61, 7.87, 5.5], [6.55, 7.09, 9.0], [3.78, 9.48, 6.1], [1.97, 7.2, 9.85], [4.6, 7.48, 10.48], [1.69, 3.56, 4.73], [0.28, 9.14, 9.53], [6.65, 2.37, 6.68], [9.4, 5.78, 7.88], [4.02, 4.85, 1.01], [6.32, 3.3, 0.78], [1.65, 0.19, 9.04], [8.12, 10.68, 10.11], [9.08, 7.27, 1.91], [9.58, 9.33, 0.58], [3.44, 8.46, 4.05], [8.32, 9.36, 2.82], [10.02, 10.71, 4.5], [0.81, 4.98, 8.9], [4.23, 2.56, 5.51], [4.08, 8.03, 8.27], [9.71, 2.92, 4.44], [8.21, 4.92, 0.67], [9.48, 7.88, 4.32], [2.27, 5.81, 3.9], [1.91, 1.41, 0.36], [3.47, 1.94, 9.21], [1.97, 9.14, 7.65], [3.3, 7.07, 6.1], [8.87, 1.35, 6.21], [2.45, 3.34, 7.25], [1.71, 10.34, 4.55], [4.19, 2.13, 0.87], [1.09, 2.5, 8.94], [9.71, 3.18, 8.44], [2.53, 3.79, 10.39], [5.09, 1.2, 3.15], [4.71, 6.41, 3.89]], "Nb": [[6.0, 1.62, 9.38], [5.72, 9.33, 3.37], [8.62, 8.57, 8.57], [10.19, 5.61, 5.22], [6.46, 4.82, 5.14], [3.37, 7.38, 1.72], [6.76, 0.58, 1.18], [7.73, 0.83, 3.8], [7.04, 8.0, 0.69], [7.08, 4.39, 8.78], [10.76, 3.53, 0.29], [4.46, 3.79, 3.27], [9.89, 0.69, 8.62], [0.77, 1.34, 6.04], [0.4, 1.53, 2.82], [2.85, 10.38, 2.03], [10.07, 6.69, 10.4], [3.77, 5.37, 8.88], [5.59, 0.32, 5.79], [0.98, 8.03, 5.22], [8.05, 9.38, 5.7]]}}, "density": {"method": "The volume that VASP's r²SCAN gave after the learned potential's quench.", "known_error": "Against 31 measured amorphous metals it was 3% high on average, and its root-mean-square error in a change was 9%.", "g_per_cm3": 7.76}}